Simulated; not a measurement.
{"formula": "CaInBr3", "space_group": "Cmcm", "property": "phonon spectrum", "method": {"name": "harmonic phonons by finite displacements in r²SCAN+rVV10", "program": "The DFT code for the forces and phonopy 4.13 for the interpolation, with our own scripts for the force constants and sums", "known_error": "In our tests of r²SCAN on insulators without moments, the highest optical frequency at Γ, without any longitudinal shift, was typically 1.3% from the measured one (91 crystals) and the entropy at 298 K 1.2% (62), with nine in ten within about 6 and 4%, but one soft polar mode was 30% too low."}, "notes": ["The force constants are from frozen waves at 6 distinct wavevectors, on a superlattice that is at least 8 Å across.", "The LO–TO splitting is from Born charges and ε∞ found by perturbation theory with r²SCAN.", "The optical frequencies at Γ are without the shift of the longitudinal modes.", "On a superlattice under 10 Å across the displacements may be off by 5% or more, since it has few of the long waves on which they rest.", "The sums over the modes are given whether or not the crystal survives to each temperature, and leave out anharmonicity and thermal expansion.", "An instability between the calculated wavevectors could be missed, as could a weak one to a uniform strain.", "The Debye temperature is that of a Debye spectrum with the same mean frequency, and can lie far from the usual one, which rests on the sound waves.", "The dispersion's lines are in the reciprocal axes of the conventional cell, and run from Γ up to the wave that doubles the primitive cell. A point with * is interpolated, which is least sure for the lowest branches, and can make a real mode imaginary. At ζ = 0 the longitudinal modes have their shift for that direction. On a superlattice under 10 Å across, a low mode with * can be off by half or more, as one was in our test of HfVGe.", "Wavevectors q are in the reciprocal axes of the conventional cell. After ≡ comes the shortest equivalent one.", "The remaining notes are on the crystal's structure and ground state.", "The gap of a halide in r²SCAN+rVV10 is typically 25 to 35% too narrow, by our tests."], "structure": {"cell": {"a": 4.223, "b": 13.864, "c": 10.828}, "sites": [["Ca", "4a", 0, 0, 0], ["In", "4c", 0, 0.2601, 0.25], ["Br", "4c", 0, 0.9328, 0.25], ["Br", "8f", 0, 0.3626, 0.5469]], "relaxed_in": "r²SCAN+rVV10", "starting_structure": "a calculated one from the Materials Project"}, "values": {"has_imaginary_modes": false, "highest_frequency_cm-1": 248, "optical_frequencies_at_gamma_cm-1": [28, 31, 41, 41, 44, 45, 52, 58, 62, 63, 66, 67, 74, 79, 84, 85, 102, 104, 116, 129, 151, 180, 180, 202, 208, 209, 217], "highest_longitudinal_frequency_at_gamma_cm-1": 248, "frequencies_at_zone_boundary_cm-1": {"q = (0, 0, 1/2)": [21, 21, 22, 22, 41, 41, 41, 41, 52, 52, 61, 61, 64, 64, 78, 78, 84, 84, 103, 103, 111, 111, 129, 129, 180, 180, 207, 207, 229, 229], "q = (1, 0, 1/2) ≡ (0, 1, 1/2)": [21, 21, 30, 30, 30, 30, 48, 48, 56, 56, 58, 58, 63, 63, 65, 65, 97, 97, 101, 101, 112, 112, 122, 122, 181, 181, 210, 210, 229, 229], "q = (1, 0, 0) ≡ (0, 1, 0)": [22, 27, 28, 30, 30, 36, 40, 45, 46, 52, 57, 61, 62, 64, 65, 67, 85, 96, 96, 97, 108, 111, 130, 148, 181, 181, 206, 206, 213, 248], "q = (1/2, 1/2, 0)": [26, 28, 32, 34, 37, 46, 52, 55, 55, 60, 62, 65, 70, 79, 81, 83, 86, 98, 98, 99, 100, 110, 124, 146, 175, 176, 203, 206, 220, 220], "q = (1/2, 1/2, 1/2)": [28, 28, 34, 34, 40, 40, 55, 55, 57, 57, 65, 65, 80, 80, 83, 83, 97, 97, 100, 100, 104, 104, 122, 122, 175, 175, 207, 207, 220, 220]}, "dispersion_cm-1": {"(ζ, 0, 0)": {"ζ = 0": [0, 0, 0, 28, 31, 41, 44, 45, 51, 52, 58, 62, 63, 67, 74, 79, 80, 84, 85, 102, 104, 116, 129, 151, 180, 202, 208, 209, 217, 225], "ζ = 1/2*": [27, 28, 29, 37, 38, 48, 52, 55, 55, 60, 63, 64, 70, 71, 83, 83, 89, 97, 99, 100, 102, 109, 123, 146, 175, 176, 203, 206, 220, 220], "ζ = 1": [22, 27, 28, 30, 30, 36, 40, 45, 46, 52, 57, 61, 62, 64, 65, 67, 85, 96, 96, 97, 108, 111, 130, 148, 181, 181, 206, 206, 213, 248]}, "(0, ζ, 0)": {"ζ = 0": [0, 0, 0, 28, 31, 41, 41, 44, 45, 52, 62, 63, 64, 66, 67, 74, 79, 84, 102, 104, 108, 116, 129, 151, 180, 180, 202, 209, 215, 248], "ζ = 1/2*": [16, 21, 26, 30, 31, 39, 39, 42, 46, 51, 57, 59, 61, 63, 64, 75, 83, 92, 99, 101, 106, 114, 129, 150, 180, 181, 204, 211, 211, 248], "ζ = 1": [22, 27, 28, 30, 30, 36, 40, 45, 46, 52, 57, 61, 62, 64, 65, 67, 85, 96, 96, 97, 108, 111, 130, 148, 181, 181, 206, 206, 213, 248]}, "(0, 0, ζ)": {"ζ = 0": [0, 0, 0, 31, 41, 41, 42, 44, 52, 57, 58, 62, 63, 66, 67, 74, 84, 85, 96, 102, 104, 116, 129, 151, 180, 180, 206, 208, 217, 237], "ζ = 1/4*": [10, 12, 24, 28, 32, 41, 41, 47, 49, 59, 61, 62, 64, 65, 69, 77, 84, 85, 99, 102, 104, 116, 128, 142, 180, 180, 206, 208, 221, 235], "ζ = 1/2": [21, 21, 22, 22, 41, 41, 41, 41, 52, 52, 61, 61, 64, 64, 78, 78, 84, 84, 103, 103, 111, 111, 129, 129, 180, 180, 207, 207, 229, 229]}}, "density_of_states": {"bin_width_cm-1": 20, "percent_of_modes": [1, 15, 19, 15, 14, 11, 5, 1, 2, 5, 10, 3, 0]}, "mean_frequency_cm-1": 97, "mean_frequency_by_element_cm-1": {"Ca": 177, "In": 46, "Br": 86}, "debye_temperature_of_the_mean_frequency_K": 185, "widest_gap_cm-1": 24, "branch_groups": [{"branches": 24, "range_cm-1": [0, 151], "kinetic_energy_percent": {"Br": 70, "In": 25}}, {"branches": 6, "range_cm-1": [175, 248], "kinetic_energy_percent": {"Ca": 80, "Br": 19}}], "zero_point_energy_meV_per_atom": 18.0, "vibrational_free_energy_meV_per_atom": {"50 K": 16, "100 K": 6, "200 K": -28, "298 K": -74, "600 K": -258, "1000 K": -562}, "vibrational_entropy_J_per_K_mol_atoms": {"50 K": 11.8, "100 K": 24.2, "200 K": 39.8, "298 K": 49.4, "600 K": 66.6, "1000 K": 79.3}, "isochoric_heat_capacity_J_per_K_mol_atoms": {"50 K": 14.7, "100 K": 20.7, "200 K": 23.6, "298 K": 24.3, "600 K": 24.8, "1000 K": 24.9}, "isochoric_specific_heat_at_298_K_J_per_g_K": 0.308, "mean_on_site_force_constant_N_per_m": {"Ca": 82, "In": 19, "Br": 43}, "rms_displacement_along_one_axis_at_298_K_Å": {"Ca": 0.142, "In": 0.233, "Br": 0.165}, "rms_displacement_along_one_axis_at_0_K_Å": {"Ca": 0.056, "In": 0.063, "Br": 0.056}, "rms_displacement_by_axis_at_298_K_Å": {"Ca": {"a": 0.119, "b": 0.16, "c": 0.144}, "In": {"a": 0.198, "b": 0.232, "c": 0.264}, "Br": {"a": 0.15, "b": 0.175, "c": 0.169}}}, "ground_state": {"method": "r²SCAN+rVV10", "program": "dft", "energy_above_hull_meV_per_atom": 0, "magnetic_order": "none"}, "notes_on_the_results": {"notes": ["The zone's boundary is listed only where a wave doubles the cell. The softest mode there has 56% of its kinetic energy on Br and 35% on In, and moves the atoms mostly along b. In moves furthest.", "The remaining notes are on the crystal's structure and ground state.", "An estimate puts this formula's other structure higher. It rests on a stored DFT result in the DFT code's r²SCAN, shifted by a fit to the scale of the DFT code's r²SCAN+rVV10. Only the shift depends on a structure that a learned potential relaxed."]}, "run_times": {"this_property": ["r²SCAN+rVV10 single point, 13 runs (10 atoms, 64 k-points): 21 to 33 s each on 4 vCPUs (AMD EPYC), summing to 5.2 min.", "r²SCAN+rVV10 single point, 34 runs (20 atoms, 32 k-points): 11 to 18 s each on 16 vCPUs (AMD EPYC), summing to 8.2 min.", "r²SCAN DFPT permittivity and Born charges with their ground state (10 atoms, 48 k-points, further k-points of its own for the field's response): 11 s on 16 vCPUs (AMD EPYC).", "phonopy, phonon spectrum and thermal properties from given force constants (10 atoms): 3 s on 4 vCPUs (AMD EPYC).", "phonopy, phonon density of states from given force constants (10 atoms): 2 s on 4 vCPUs (AMD EPYC).", "phonopy, phonon dispersion from given force constants (10 atoms): 2 s on 4 vCPUs (AMD EPYC).", "Together these used 2.6 vCPU-hours."]}}